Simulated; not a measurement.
{"material": "amorphous AlNbO₄ on 4H-SiC", "family": "amorphous insulators on GaN and silicon carbide", "design": {"channel": "4H-SiC", "host": "Nb", "guest": "Al", "share": 0.5, "nitrogen": 0}, "what": "one cell of amorphous AlNbO₄", "formula": "Al18Nb18O72", "method": "Quenched from the melt with the learned potential PET-MAD, which also gave the vibrations, and relaxed with its cell in r²SCAN (our DFT code). The gap with vibrations is from one snapshot, so its difference from the gap at rest is noisy. A gap is at Γ. It passes over one filled level for every 20 anions, and up to as many empty ones that are spread over fewer than ten atoms. Our DFT code is version 0.2.0, and VASP is version 6.6.1, in our patched build r10. PET-MAD gives forces in two ways, as the gradient of its energy and by a quicker direct prediction, which needn't agree with it. This cell was quenched with the gradient, and the glasses in the method's own check against measurements with the direct forces. The optical permittivity is from r²SCAN in VASP.", "check_against_measurements": {"summary": "Barriers for holes were compared with 18 photoemission values from three groups, mostly of simple oxides on GaN. A change of insulator within one group's values was 0.63 eV off, against 1.03 eV for predicting no change, but among the metal oxides alone it was hardly better than predicting no change. Barriers for electrons failed the same check (1.6 eV off, no better than no change), and oxynitrides, the interface's own dipole and the other properties are unchecked.", "properties": {"barrier for holes": {"bar": "missed, with an error in a change of 0.63 eV, where 0.5 was allowed and predicting no change gives 1.03", "least_change_taken_as_resolved": "0.65 eV"}}, "failed": {"barrier for electrons": "an error in a change of 1.63 eV, against a bar of 0.50 and 1.60 for predicting no change"}}, "known_limit": "Against 12 measured cases on GaN and SiC, ten of this method's conduction edges were within about 0.8 eV, as often high as low. MgO's was about 3 eV too low, and that of an oxide of Al and Ti 1.5 eV too high. So a change in the barrier for electrons between insulators was no better than predicting none.", "caveats": ["By our own rule, a cell is partly crystallised if its cations' strongest Bragg peak is over half a perfect crystal's. Glassy ones have 0.15 to 0.4 of it, and some lie between.", "The hybrid's gaps of these glasses can miss those of real films by about 2 eV either way. Silica's is 9.9 eV against a measured 8.9 (Afanas'ev and Stesmans, 2000), and MgO's barriers on GaN are 2.3 eV for holes and 0.1 for electrons, against a measured 1.2 and 2.8 (Supardan and colleagues, 2019)."], "quench_ps": 13.8, "partly_crystallised": false, "density_g_cm3": 3.506, "optical_permittivity_zz": 3.486, "gap_ev": {"r2scan": 3.901, "hse06": 4.991, "dielectric_dependent_pbe0": 6.109, "dielectric_dependent_pbe0_with_vibrations": 5.861}, "cations": {"Al": {"anions_around": 4.389, "median_bond_angstrom": 1.786}, "Nb": {"anions_around": 5.167, "median_bond_angstrom": 1.923}}, "largest_force_left_ev_angstrom": 0.046, "structure_from_learned_potential": {"lattice_angstrom": [[11.67, 0.0, 0.0], [0.0, 11.67, 0.0], [0.0, 0.0, 11.67]], "sites_fractional": [["O", 0.9532, 0.7747, 0.7224], ["Al", 0.3231, 0.1918, 0.1341], ["O", 0.5939, 0.5596, 0.8399], ["O", 0.6884, 0.1855, 0.643], ["Nb", 0.7055, 0.5846, 0.7264], ["Al", 0.3449, 0.3913, 0.0003], ["O", 0.3341, 0.4039, 0.8409], ["O", 0.2075, 0.8363, 0.7121], ["Al", 0.6225, 0.9632, 0.8578], ["O", 0.8041, 0.663, 0.8435], ["O", 0.5905, 0.4098, 0.2362], ["O", 0.3106, 0.7529, 0.9606], ["Nb", 0.3928, 0.8795, 0.024], ["O", 0.7132, 0.8732, 0.7748], ["O", 0.5303, 0.9712, 0.7116], ["O", 0.1544, 0.3406, 0.3611], ["Al", 0.4015, 0.0699, 0.4662], ["Al", 0.8552, 0.7018, 0.2936], ["O", 0.6767, 0.2388, 0.0762], ["O", 0.5515, 0.6038, 0.0978], ["O", 0.7198, 0.6304, 0.2738], ["O", 0.0544, 0.2183, 0.5012], ["O", 0.3387, 0.7245, 0.4715], ["O", 0.0745, 0.5874, 0.5772], ["O", 0.1867, 0.1574, 0.189], ["Al", 0.553, 0.0719, 0.2546], ["Nb", 0.1841, 0.6449, 0.9612], ["O", 0.6795, 0.7028, 0.6235], ["O", 0.9377, 0.9335, 0.8679], ["O", 0.4092, 0.8478, 0.1762], ["O", 0.558, 0.5477, 0.4302], ["O", 0.964, 0.0842, 0.6838], ["O", 0.1215, 0.7256, 0.0835], ["Nb", 0.0953, 0.8712, 0.3814], ["Nb", 0.3676, 0.3792, 0.693], ["Nb", 0.5817, 0.5695, 0.2531], ["O", 0.6661, 0.1309, 0.3402], ["O", 0.3143, 0.3515, 0.1568], ["O", 0.9246, 0.4148, 0.4361], ["O", 0.8346, 0.1362, 0.4635], ["Nb", 0.9841, 0.0772, 0.842], ["O", 0.1538, 0.6404, 0.8003], ["Al", 0.6824, 0.1111, 0.5067], ["O", 0.8087, 0.8341, 0.2361], ["O", 0.5081, 0.297, 0.688], ["O", 0.4539, 0.9978, 0.3412], ["O", 0.4526, 0.6771, 0.2993], ["O", 0.537, 0.8305, 0.4663], ["Nb", 0.0407, 0.099, 0.1724], ["Al", 0.2353, 0.4277, 0.2653], ["O", 0.6926, 0.3221, 0.8422], ["Nb", 0.091, 0.7262, 0.6732], ["Nb", 0.7151, 0.1913, 0.9304], ["Al", 0.2025, 0.2568, 0.4819], ["O", 0.4605, 0.7714, 0.679], ["O", 0.2465, 0.3226, 0.6103], ["Nb", 0.4092, 0.578, 0.4638], ["Nb", 0.7662, 0.929, 0.1175], ["O", 0.4739, 0.1836, 0.1807], ["Al", 0.6585, 0.3213, 0.6957], ["O", 0.3348, 0.0374, 0.0443], ["O", 0.7297, 0.0156, 0.9652], ["Nb", 0.359, 0.8864, 0.6951], ["Nb", 0.2999, 0.1078, 0.8793], ["O", 0.3433, 0.95, 0.8529], ["O", 0.3191, 0.2366, 0.9834], ["O", 0.7049, 0.9627, 0.5457], ["Nb", 0.6136, 0.8532, 0.6089], ["Al", 0.8171, 0.1383, 0.3116], ["O", 0.3927, 0.519, 0.6183], ["O", 0.9477, 0.2175, 0.277], ["Al", 0.0636, 0.6488, 0.1976], ["O", 0.5253, 0.1167, 0.5348], ["O", 0.8727, 0.186, 0.887], ["O", 0.8623, 0.5349, 0.6691], ["Nb", 0.4085, 0.8252, 0.3539], ["Al", 0.5959, 0.5153, 0.9839], ["O", 0.5883, 0.1183, 0.8455], ["Al", 0.8414, 0.8161, 0.8344], ["Al", 0.5298, 0.1339, 0.6919], ["Al", 0.0099, 0.3064, 0.3835], ["O", 0.018, 0.9931, 0.4474], ["O", 0.7488, 0.5102, 0.012], ["O", 0.0275, 0.0926, 0.0186], ["O", 0.3025, 0.1674, 0.431], ["Al", 0.9648, 0.1019, 0.5355], ["O", 0.2513, 0.8787, 0.3435], ["O", 0.8647, 0.6603, 0.4419], ["Nb", 0.9279, 0.5459, 0.5272], ["O", 0.1052, 0.7976, 0.5212], ["O", 0.0181, 0.7444, 0.3085], ["O", 0.3469, 0.9606, 0.5565], ["O", 0.6236, 0.9689, 0.1693], ["Al", 0.5535, 0.309, 0.1341], ["O", 0.8196, 0.7981, 0.0045], ["O", 0.3765, 0.1465, 0.7476], ["O", 0.1385, 0.531, 0.2304], ["O", 0.0608, 0.9558, 0.2247], ["O", 0.9132, 0.6275, 0.168], ["O", 0.8472, 0.0564, 0.1841], ["O", 0.5017, 0.3939, 0.0154], ["Nb", 0.8591, 0.6243, 0.0069], ["O", 0.6695, 0.4557, 0.6393], ["O", 0.3339, 0.4791, 0.3704], ["O", 0.5348, 0.8848, 0.9562], ["O", 0.0005, 0.5821, 0.9606], ["O", 0.1504, 0.1079, 0.8317], ["O", 0.26, 0.5189, 0.0096]]}, "structure_after_r2scan": {"lattice_angstrom": [[11.853, 0.248, 0.083], [0.248, 11.962, -0.039], [0.083, -0.039, 11.064]], "sites_fractional": [["O", 0.9615, 0.7647, 0.7403], ["Al", 0.3219, 0.1913, 0.1471], ["O", 0.5884, 0.5557, 0.8321], ["O", 0.686, 0.1862, 0.645], ["Nb", 0.7058, 0.5834, 0.7207], ["Al", 0.3428, 0.3853, 0.0094], ["O", 0.3205, 0.3968, 0.8474], ["O", 0.2206, 0.8234, 0.7172], ["Al", 0.6292, 0.9712, 0.8561], ["O", 0.7884, 0.6672, 0.8464], ["O", 0.5775, 0.4129, 0.2444], ["O", 0.3249, 0.7648, 0.9654], ["Nb", 0.4074, 0.8877, 0.0251], ["O", 0.7248, 0.8781, 0.771], ["O", 0.5415, 0.9768, 0.7088], ["O", 0.1505, 0.3419, 0.3647], ["Al", 0.4058, 0.0764, 0.4675], ["Al", 0.8198, 0.6984, 0.293], ["O", 0.6816, 0.2358, 0.0899], ["O", 0.5215, 0.5947, 0.097], ["O", 0.6908, 0.6376, 0.2717], ["O", 0.0516, 0.2164, 0.4997], ["O", 0.3442, 0.7438, 0.5083], ["O", 0.0833, 0.6009, 0.5665], ["O", 0.1894, 0.1468, 0.2017], ["Al", 0.5589, 0.0744, 0.2527], ["Nb", 0.2196, 0.6508, 0.9552], ["O", 0.6878, 0.7033, 0.6166], ["O", 0.9403, 0.9353, 0.8758], ["O", 0.4299, 0.851, 0.1824], ["O", 0.5326, 0.5448, 0.443], ["O", 0.9752, 0.066, 0.6728], ["O", 0.1031, 0.6993, 0.0536], ["Nb", 0.1017, 0.871, 0.3626], ["Nb", 0.3594, 0.374, 0.6933], ["Nb", 0.5587, 0.5691, 0.2577], ["O", 0.67, 0.1362, 0.3348], ["O", 0.3087, 0.3472, 0.1679], ["O", 0.9293, 0.421, 0.4352], ["O", 0.8352, 0.1352, 0.463], ["Nb", 0.989, 0.0709, 0.8403], ["O", 0.1659, 0.6335, 0.7996], ["Al", 0.685, 0.1117, 0.5034], ["O", 0.8065, 0.838, 0.2536], ["O", 0.5082, 0.3058, 0.6858], ["O", 0.4585, 0.003, 0.3379], ["O", 0.4343, 0.6827, 0.3111], ["O", 0.5464, 0.8303, 0.4635], ["Nb", 0.0495, 0.0867, 0.1811], ["Al", 0.2217, 0.4321, 0.2678], ["O", 0.6888, 0.32, 0.8473], ["Nb", 0.0969, 0.7326, 0.6692], ["Nb", 0.7181, 0.1894, 0.9331], ["Al", 0.1958, 0.2531, 0.4841], ["O", 0.4848, 0.7759, 0.6957], ["O", 0.2375, 0.3216, 0.6148], ["Nb", 0.387, 0.5898, 0.4746], ["Nb", 0.7759, 0.9274, 0.1206], ["O", 0.4746, 0.1859, 0.1845], ["Al", 0.6563, 0.3242, 0.6928], ["O", 0.3441, 0.0389, 0.0479], ["O", 0.7348, 0.0191, 0.9636], ["Nb", 0.366, 0.8737, 0.6878], ["Nb", 0.3007, 0.1079, 0.8776], ["O", 0.352, 0.9528, 0.8435], ["O", 0.3135, 0.2329, 0.988], ["O", 0.7078, 0.9631, 0.5321], ["Nb", 0.6289, 0.8583, 0.6119], ["Al", 0.8197, 0.1434, 0.3041], ["O", 0.3696, 0.518, 0.629], ["O", 0.9457, 0.2199, 0.2704], ["Al", 0.0502, 0.637, 0.1858], ["O", 0.5278, 0.1225, 0.5312], ["O", 0.8719, 0.1779, 0.8784], ["O", 0.8688, 0.5427, 0.6682], ["Nb", 0.4145, 0.8364, 0.3666], ["Al", 0.58, 0.5058, 0.9814], ["O", 0.5882, 0.123, 0.8521], ["Al", 0.8461, 0.8157, 0.8435], ["Al", 0.5329, 0.1414, 0.6943], ["Al", 0.0082, 0.3074, 0.378], ["O", 0.0221, 0.0123, 0.3985], ["O", 0.7245, 0.5049, 0.0225], ["O", 0.0335, 0.1043, 0.0212], ["O", 0.3028, 0.1695, 0.4321], ["Al", 0.9701, 0.0982, 0.5197], ["O", 0.2563, 0.8818, 0.3471], ["O", 0.8669, 0.6631, 0.4367], ["Nb", 0.9392, 0.5524, 0.5229], ["O", 0.0861, 0.8266, 0.529], ["O", 0.0568, 0.7358, 0.3037], ["O", 0.3591, 0.9593, 0.5476], ["O", 0.6313, 0.9704, 0.1676], ["Al", 0.5536, 0.3063, 0.1419], ["O", 0.82, 0.8008, 0.0089], ["O", 0.3802, 0.1563, 0.7453], ["O", 0.1131, 0.5119, 0.2132], ["O", 0.0815, 0.9358, 0.1915], ["O", 0.9002, 0.6336, 0.1741], ["O", 0.8601, 0.0478, 0.1855], ["O", 0.4977, 0.3836, 0.0155], ["Nb", 0.8376, 0.607, 0.0078], ["O", 0.6857, 0.4514, 0.6326], ["O", 0.3058, 0.5064, 0.3704], ["O", 0.5462, 0.8889, 0.9535], ["O", 0.9557, 0.5335, 0.9565], ["O", 0.1556, 0.0998, 0.8259], ["O", 0.2869, 0.5271, 0.0221]]}, "run_times": ["r²SCAN and HSE06 on the channel's crystal in our DFT code (8 atoms): 8 s on 16 vCPUs (Intel Xeon).", "melt and quench of the insulator on the channel with PET-MAD, 10 runs (282 atoms): 1,141 to 1,993 s each on 16 vCPUs (AMD EPYC).", "r²SCAN relaxation of the stack in our DFT code, 10 runs (378 atoms): 244 to 596 s each on 16 vCPUs (AMD EPYC, Intel Xeon).", "melt, quench and vibrations of the glass with PET-MAD, on its energy's gradient, 6 runs (108 atoms): 4,153 to 4,322 s each on 4 vCPUs (AMD EPYC).", "r²SCAN relaxation of the glass in our DFT code, 6 runs (108 atoms): 162 to 330 s each on 16 vCPUs (AMD EPYC, Intel Xeon).", "levels of the glass in our DFT code, once with HSE06 and twice with dielectric-dependent PBE0, 6 runs (108 atoms): 221 to 320 s each on 16 vCPUs (AMD EPYC, Intel Xeon)."]}